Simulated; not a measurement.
{"formula": "Na2CuRhCl6", "space_group": "R3", "property": "effective masses", "method": {"name": "r²SCAN without spin–orbit coupling or phonons, as the bare bands' conductivity masses, averaged over each edge's carriers at 300 K", "program": "The DFT code and BoltzTraP2 26.3.1", "known_error": "We have no test on the edges of a gap that may lie between d levels, whose masses depend strongly on the functional."}, "notes": ["A carrier's mass is the harmonic mean over directions.", "The distance to the next band is the least at one k-point, among the states within 0.1 eV of the edge.", "Coordinates of k are in the reciprocal axes of the conventional cell.", "The remaining notes are on the crystal's structure and ground state.", "r²SCAN binds monovalent Cu in halides too weakly against divalent Cu and the metal, by 0.3 to 0.5 eV for each Cu atom in our tests against measurement. So it makes the real CuCl, CuBr and CuI unstable, and halides with less Cu too stable.", "r²SCAN puts Cu's and Ag's filled d levels too high, so such a compound's gap is typically 1 to 2 eV too narrow, and can close."], "caution": "Some of these results are doubtful; see the notes after them.", "values": {"electron_mass_mₑ": 1.3, "electron_masses_by_direction_mₑ": {"in the ab plane": 1.6, "along c": 1.0}, "electron_density_of_states_mass_mₑ": 3.4, "effective_density_of_conduction_states_at_300_K_per_cm3": 1.6e+20, "conduction_bottom_at": "zone-boundary point k = (0, 0.5, 1)", "distance_to_the_next_conduction_band_eV": 0.81, "hole_mass_mₑ": 1.9, "hole_masses_by_direction_mₑ": {"in the ab plane": 1.7, "along c": 2.3}, "hole_density_of_states_mass_mₑ": 6.3, "effective_density_of_valence_states_at_300_K_per_cm3": 4e+20, "valence_top_at": "zone-boundary point k = (0.5, 0, 0.5)", "distance_to_the_next_valence_band_eV": 0.0}, "structure": {"cell": {"a": 6.576, "c": 16.649}, "sites": [["Na", "3a", 0, 0, 0], ["Na", "3a", 0, 0, 0.4937], ["Cu", "3a", 0, 0, 0.2106], ["Rh", "3a", 0, 0, 0.7056], ["Cl", "9b", 0.0063, 0.4072, 0.4533], ["Cl", "9b", 0.0732, 0.7276, 0.2885]], "relaxed_in": "r²SCAN", "starting_structure": "a calculated one from the Alexandria database"}, "ground_state": {"method": "r²SCAN", "program": "dft", "energy_above_hull_meV_per_atom": 41, "magnetic_order": "none"}, "notes_on_the_results": {"notes": ["The gap of these bands, 0.96 eV, is well under HSE06's with spin–orbit coupling, 1.91, but HSE06 can overstate the gaps of such compounds, so either may be the nearer."]}, "run_times": {"this_property": ["r²SCAN single point with band energies (10 atoms, 5×5×5 k-mesh, bands at 56 k-points): 23 s on 4 vCPUs (Intel Xeon).", "r²SCAN single point with band energies, 4 runs (10 atoms, 5×5×5 k-mesh): from 9 s (bands at 265 k-points) to 43 s (bands at 320 k-points) on 16 vCPUs, summing to 83 s.", "BoltzTraP2, band interpolation and Boltzmann transport (10 atoms, 4 bands, 579 irreducible k-points): 7 s on 4 vCPUs (AMD EPYC).", "Together these used 24 vCPU-minutes."]}}